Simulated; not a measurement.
{"formula": "RbAg2SbS4", "space_group": "P3_221", "property": "relaxed structure and ground state", "method": {"name": "LDA", "program": "dft", "in_general": "The crystal is relaxed with density functional theory in a plane-wave PAW code, using LDA, the local density approximation, with spin. DFT starts from a learned potential's guess (PET-MAD or PET-OMat) where that lies near the starting structure, and from the starting structure too where the guess goes far. A few collinear magnetic orders are tried wherever a moment survives, and the relaxation keeps the starting symmetry unless such an order lowers it. All this is at 0 K, for perfectly ordered crystals, without zero-point energy, spin–orbit coupling, a Hubbard U or long-range dispersion forces.", "caveats": ["Its PAW files were made for PBE, and in tests two programs' LDA formation energies typically differed by 0.01 eV per atom, and by 0.02 in oxides."]}, "structure": {"cell": {"a": 6.504, "c": 16.289}, "sites": [["Rb", "3a", 0.4466, 0, "2/3"], ["Ag", "6c", 0.087, 0.4136, 0.5749], ["Sb", "3b", 0.2834, 0, "1/6"], ["S", "6c", 0.0228, 0.5122, 0.949], ["S", "6c", 0.1019, 0.765, 0.5047]], "relaxed_in": "LDA", "starting_structure": "a measured one from the Crystallography Open Database", "before_relaxation": {"space_group": "P3_221", "cell": {"a": 6.63, "c": 16.7}, "sites": [["Rb", "3a", 0.443, 0, "2/3"], ["Ag", "6c", 0.0979, 0.3807, 0.5705], ["Sb", "3b", 0.2782, 0, "1/6"], ["S", "6c", 0.0198, 0.4934, 0.9467], ["S", "6c", 0.0924, 0.7598, 0.5079]]}}, "values": {"volume_Å3_per_atom": 24.86, "density_g_per_cm3": 4.6, "formation_energy_eV_per_atom": -0.389, "band_gap_eV": 0.45, "least_direct_gap_eV": 0.52, "magnetic_order": "none"}, "measured": ["Measured at an unlisted temperature: a = 6.630 Å and c = 16.700 Å (Schimek et al., Journal of Solid State Chemistry, 1996; COD 1509707). The relaxed volume is 6.1% smaller. In the measured cell, the relaxed fractional coordinates put every atom within 0.28 Å of its measured place."], "notes_on_the_results": {"notes": ["Relaxed RbAg₂SbS₄: space group P3_221, 24 atoms in the primitive cell, 24.86 Å³ per atom, 4.60 g/cm³", "Neighbours: Rb has 8 S (4 at 3.30, 2 at 3.34 and 2 at 3.43 Å). Ag has 4 S at 2.44 to 2.55 Å [AgS₄, with angles of 94 to 136°]. Sb has 4 S (2 at 2.36 and 2 at 2.37 Å) [SbS₄ tetrahedron]. S1 has 1 Sb at 2.36 Å, 2 Ag at 2.45 and 2.55 Å and 2 Rb at 3.30 and 3.43 Å. S2 has 1 Sb at 2.37 Å, 2 Ag at 2.44 and 2.51 Å and 2 Rb at 3.30 and 3.34 Å. The shortest Rb–Ag distance is 3.65 Å and Ag–Sb 3.75 Å.", "DFT ends in this structure both from the starting structure and from a learned potential's guess.", "Formation energy: −0.389 eV per atom, from bcc Rb (space group Im-3m), fcc Ag (space group Fm-3m), rhombohedral Sb (space group R-3m) and orthorhombic S₈ (space group Fddd).", "Magnetism: no moments survive from a start with parallel spins.", "Band gap (LDA): 0.45 eV, indirect, from A to Γ. At their nearest, the two edges' k-points lie 0.19 Å⁻¹ apart. The least direct gap is 0.52 eV, at Γ."]}, "run_times": {"this_calculation": ["LDA single point, 4 runs (24 atoms): from 34 s (36 k-points, spin-polarised) to 35 s (72 k-points) on 4 vCPUs (AMD EPYC), summing to 2.3 min.", "LDA relaxation, 2 runs (24 atoms, 36 k-points, 7 steps): 12 s each on 16 vCPUs (AMD EPYC).", "LDA single point with band energies (24 atoms, 50 k-points, bands at 51 k-points): 52 s on 16 vCPUs (Intel Xeon).", "LDA single point with band energies (24 atoms, 50 k-points, bands at 13 k-points): 42 s on 4 vCPUs (AMD EPYC).", "Together these used 32 vCPU-minutes."]}}